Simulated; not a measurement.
{"material": "amorphous Si₈₀Ca₂₀ oxynitride with 52% N", "nominal_atomic_percent": {"Ca": 8.24, "N": 30.59, "O": 28.24, "Si": 32.94}, "how_its_cells_were_made": "The learned potential PET-MAD-S 1.6 cooled 6 melts of about 98 atoms (starting temperature 3700 to 4200 K) at 82 to 93 K/ps, with its pressure corrected to DFT's, to 45% of their starting temperature, and then to 300 K in a few ps. VASP, in r²SCAN+rVV10 without spin, then relaxed each glass's atoms and volume at 0 K. Springs kept the hot anions from pairing. So fast a quench leaves more disorder than a real glass has, and the composition may really crystallise or unmix.", "cell": "Number 5 of 6. One cell's values scatter about the glass's.", "atoms_in_the_cell": {"Ca": 8, "N": 30, "O": 29, "Si": 33}, "structure": {"method": "A learned potential's quench, last relaxed in r²SCAN+rVV10 by our DFT code.", "cubic_cell_side_angstrom": 10.879, "positions_angstrom": {"Ca": [[8.36, 8.31, 9.06], [4.45, 10.41, 4.8], [6.85, 8.61, 2.93], [9.61, 4.53, 7.6], [2.31, 4.38, 6.41], [7.18, 0.25, 10.36], [4.42, 1.75, 7.68], [2.82, 2.44, 2.34]], "N": [[2.29, 4.4, 0.7], [9.3, 2.24, 1.85], [8.23, 7.61, 4.83], [1.38, 8.42, 6.94], [10.76, 6.83, 3.69], [3.38, 4.29, 8.91], [10.43, 6.7, 8.83], [10.46, 1.18, 10.38], [0.43, 0.96, 2.52], [10.81, 9.36, 9.48], [8.62, 10.65, 8.59], [6.92, 6.26, 3.12], [8.6, 5.03, 9.86], [2.12, 8.28, 9.35], [5.57, 4.11, 4.65], [7.45, 2.28, 3.95], [9.09, 10.32, 0.83], [4.49, 5.2, 2.35], [6.78, 6.21, 6.07], [0.24, 4.07, 2.99], [1.12, 0.04, 5.35], [6.06, 0.03, 8.06], [1.46, 9.04, 3.77], [1.96, 6.34, 2.22], [5.98, 8.67, 9.96], [2.33, 1.91, 10.01], [6.36, 6.08, 0.42], [0.34, 1.0, 8.02], [4.27, 1.21, 0.81], [0.54, 8.46, 1.19]], "O": [[6.07, 3.87, 9.76], [5.29, 6.28, 8.92], [4.3, 8.74, 7.71], [2.7, 10.65, 7.4], [8.07, 0.49, 5.93], [8.38, 3.03, 6.56], [10.68, 5.52, 0.64], [5.28, 1.49, 5.61], [3.92, 6.89, 0.27], [9.98, 2.14, 4.62], [2.07, 10.41, 0.3], [0.75, 3.61, 9.28], [9.23, 8.7, 2.75], [10.18, 8.99, 5.37], [4.0, 10.56, 9.51], [9.08, 7.54, 0.25], [7.09, 3.98, 1.47], [4.06, 5.82, 5.38], [6.84, 1.41, 1.42], [0.28, 4.94, 5.78], [2.94, 0.5, 3.42], [5.3, 4.21, 7.29], [5.56, 10.4, 2.75], [2.37, 2.2, 6.69], [5.01, 2.15, 3.06], [5.79, 8.67, 4.99], [8.94, 4.97, 4.48], [7.46, 8.91, 7.05], [2.82, 3.89, 4.12]], "Si": [[10.04, 0.81, 1.14], [0.58, 7.99, 8.51], [7.55, 10.63, 7.3], [7.7, 6.01, 4.53], [10.18, 0.02, 9.06], [10.58, 5.18, 4.3], [9.65, 8.04, 4.19], [5.18, 9.66, 8.79], [5.33, 0.91, 2.0], [1.54, 0.85, 6.79], [0.73, 1.95, 9.4], [5.49, 5.15, 5.98], [2.32, 3.67, 9.99], [6.16, 5.42, 1.98], [2.71, 9.06, 7.91], [7.7, 2.5, 2.27], [4.96, 4.69, 8.82], [5.37, 7.13, 10.34], [3.22, 0.57, 10.64], [8.5, 2.01, 5.36], [9.71, 8.8, 1.16], [10.47, 2.42, 3.1], [5.81, 2.45, 4.46], [6.92, 7.95, 5.85], [4.11, 4.78, 4.0], [1.07, 7.71, 2.71], [0.92, 5.01, 1.66], [1.27, 9.12, 10.62], [9.77, 6.15, 10.34], [7.18, 4.73, 10.62], [3.28, 5.79, 1.28], [1.46, 10.85, 3.62], [0.89, 9.22, 5.47]]}}, "density": {"method": "The volume that VASP's r²SCAN+rVV10 gave after the learned potential's quench.", "known_error": "It was 4% from the measured density (root mean square) in 45 oxide glasses and dense films.", "g_per_cm3": 2.75}, "thermal_conductivity": {"method": "Calculated by the harmonic theory of Allen and Feldman, in r²SCAN+rVV10 without spin, by our plane-wave PAW DFT code. That relaxed the cell's atoms again at its volume, to 0.003 eV/Å, and found its force constants by perturbation theory, at 500 eV and Γ. They were interpolated to 4×4×4 wavevectors, with the long-ranged forces of the Born charges. A mode's diffusivity sums its couplings to the others by the heat flux, and we gave that sum's delta function a Gaussian's standard deviation of 1.5 meV, which is four spacings of the lower half of the modes. The modes have Bose–Einstein statistics, and the structure is frozen at every temperature. Anharmonicity, the long free paths of sound waves, any electrons' heat and a film's interfaces are left out.", "known_error": "It usually reads low, and it failed its check on films. For about 55 bulk oxide glasses at room temperature, it gave a median 0.8 of the measured value, and 0.65 to 1.1 for eight in ten. About a quarter of those were measured as diffusivities, which we multiplied by our own heat capacities. For 19 oxide and nitride films the median was 0.8 too, but that range was 0.5 to 1.6, and it predicted the changes between one laboratory's films no better than assuming none. In–Zn and In–Ga–Zn oxides read 0.45 to 0.75, and no oxide of Hf or Zr could be checked. Other temperatures are nearly unchecked, and the cold values can be much lower still, as Si₃N₄'s was at 100 K.", "at_300_k_w_per_m_k": 0.985, "along_x_y_and_z_at_300_k_w_per_m_k": [1.03, 0.894, 1.03], "by_temperature_w_per_m_k": {"100 K": 0.424, "150 K": 0.634, "200 K": 0.788, "250 K": 0.901, "300 K": 0.985, "400 K": 1.1, "500 K": 1.17, "600 K": 1.22}}, "dielectric_response": {"method": "Perturbation theory in r²SCAN+rVV10 by our DFT code, on a shifted 2×2×2 mesh, with the ions' part from the harmonic modes at Γ. One soft mode can dominate that part in a cell.", "known_error": "These weren't themselves checked against measurements. In 356 oxide cells both constants were a median 2% above those of a method in VASP, whose static constant erred by about 25% against measured oxides. That one was 1.6 to 1.8 times too high for five of nine films with much La or Zr, and only 0.4 to 0.6 of the four highest measured constants, those of Nb₂O₅, SrTa₂O₆, LaLuO₃ and a bismuth borate.", "electronic_dielectric_constant": 3.17, "static_dielectric_constant": 7.66, "mean_born_charges_e": {"Ca": 2.42, "N": -2.23, "O": -1.91, "Si": 3.12}}, "run_times": ["r²SCAN+rVV10 relaxation, perturbation theory with a field and Allen–Feldman sums in our DFT code (100 atoms): 419 s on 16 vCPUs (AMD EPYC)."]}